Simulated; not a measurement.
{"formula": "CaIn4SnSe8", "space_group": "R3m", "property": "relaxed structure and formation energy", "method": {"name": "r²SCAN+rVV10", "program": "dft"}, "notes": ["A learned potential took the relaxation's first steps, and DFT finished it. No distortion of lower symmetry was looked for, except any that an order of spins or orbitals brings, so the crystal may be unstable against one.", "The values with spin–orbit coupling rest on a further run, with no atom moved. All the others leave it out.", "The hull is built from a list of measured and predicted phases of these elements, in the same method. Most of those were relaxed by a learned potential and then loosely by DFT, which in a few left the potential's cell as it was.", "The states at the Fermi level are averaged over about 0.1 eV.", "A label such as In1 counts that element's sites, in the structure's order.", "The formation energy is relative to fcc Ca, fcc In, grey Sn and trigonal Se.", "Our list of phases has no other structure of this formula, so none was compared."], "values": {"formation_energy_eV_per_atom": -0.78, "energy_above_hull_meV_per_atom": 104, "cohesive_energy_eV_per_atom": 3.49, "band_gap_eV": 0.0, "states_at_fermi_level_per_eV_per_atom": 0.27, "unenhanced_sommerfeld_coefficient_mJ_per_K2_per_mol_of_atoms": 0.63, "density_g_per_cm3": 5.25, "volume_Å3_per_atom": 28.25, "magnetic_order": "none", "formation_energy_with_spin_orbit_eV_per_atom": -0.777, "band_gap_with_spin_orbit_eV": 0.0, "states_at_fermi_level_with_spin_orbit_per_eV_per_atom": 0.27, "dimensions_of_bonding": 3, "is_polar": true, "nearest_neighbours_Å": {"In–Se": 2.64, "Ca–Se": 2.75, "Sn–Se": 2.83}, "neighbours": {"Ca": "4 Se (3 at 2.75 and 1 at 2.76 Å) [CaSe₄ tetrahedron, angles 106 to 113°]", "In1": "4 Se (3 at 2.64 and 1 at 2.81 Å) [InSe₄ tetrahedron]", "In2": "6 Se at 2.71 to 2.86 Å [InSe₆ octahedron, angles 85 to 95°]", "Sn": "6 Se (3 at 2.83 and 3 at 2.97 Å) [SnSe₆ octahedron, angles 82 to 97°]", "Se1": "4 In (1 at 2.81 and 3 at 2.86 Å)", "Se2": "3 In at 2.75 Å and 1 Ca at 2.76 Å", "Se3": "2 In at 2.71 Å, 1 Ca at 2.75 Å and 1 Sn at 2.83 Å", "Se4": "3 In (1 at 2.64 and 2 at 2.81 Å) and 1 Sn at 2.97 Å"}, "shortest_distances_of_other_pairs_Å": {"In–Sn": 4.0}, "lowest_mixture_of_other_formulas": [{"formula": "In2Se3", "space_group": "I4_1/amd", "share_of_atoms": 0.714, "formation_energy_eV_per_atom": -0.674, "structure_is_by_analogy": true}, {"formula": "CaSe", "space_group": "Fm-3m", "share_of_atoms": 0.143, "formation_energy_eV_per_atom": -2.337, "structure_is_from": "the Materials Project"}, {"formula": "SnSe", "space_group": "Pnma", "share_of_atoms": 0.143, "formation_energy_eV_per_atom": -0.478, "structure_is_from": "the Materials Project"}], "energy_above_that_mixture_meV_per_atom": 104}, "structure": {"cell": {"a": 8.215, "c": 20.301}, "sites": [["Ca", "3a", 0, 0, 0], ["In", "3a", 0, 0, 0.2445], ["In", "9b", 0.1693, 0.8307, 0.4588], ["Sn", "3a", 0, 0, 0.6322], ["Se", "3a", 0, 0, 0.3828], ["Se", "3a", 0, 0, 0.8639], ["Se", "9b", 0.1554, 0.8446, 0.7192], ["Se", "9b", 0.1758, 0.8242, 0.2031]], "relaxed_in": "r²SCAN+rVV10", "before_relaxation": {"source": "a calculated one from the Alexandria database", "space_group": "R3m", "cell": {"a": 8.344, "c": 20.548}, "sites": [["Ca", "3a", 0, 0, 0], ["In", "3a", 0, 0, 0.2437], ["In", "9b", 0.1697, 0.8303, 0.4575], ["Sn", "3a", 0, 0, 0.6301], ["Se", "3a", 0, 0, 0.3825], ["Se", "3a", 0, 0, 0.8631], ["Se", "9b", 0.1545, 0.8455, 0.7175], ["Se", "9b", 0.1765, 0.8235, 0.2016]]}}, "notes_on_the_results": {"notes": ["Through its 4 Se, Ca shares corners with 9 In and 3 Sn. Through its 4 Se, In1 shares corners with 9 In (In–Se–In 122 to 123°) and 3 Sn. Through its 6 Se, In2 shares edges with 4 In and 2 Sn, and corners with 3 Ca and 3 In (In–Se–In 122 to 123°). Through its 6 Se, Sn shares edges with 6 In, and corners with 3 Ca and 3 In.", "No moments survive from a start with parallel spins."], "on_the_method": {"known_error": "On compounds with a large volume per atom in our tests, it missed measured formation enthalpies by 0.06 eV per atom and volumes by 1.7% on average. Its competing phases and elements may have used any of our builds. Put on one zero, their energies agreed within 0.13 meV per atom in nine of ten, but about one magnetic run in fifty ended in another state."}}, "run_times": {"relaxation_and_ground_state": ["The learned potential PET-MAD, first guess at the structure, which DFT may not use (14 atoms): 13 s on 4 vCPUs (AMD EPYC).", "r²SCAN+rVV10 single point, 2 runs (14 atoms): 25 s (108 k-points, light settings) and 59 s (3×3×3 k-mesh, spin-polarised) on 4 vCPUs (AMD EPYC).", "r²SCAN+rVV10 single point, 2 runs (14 atoms): 10 s (108 k-points, spin-polarised, light settings) and 13 s (6×6×6 k-mesh) on 16 vCPUs (AMD EPYC).", "r²SCAN+rVV10 relaxation (14 atoms, 98 k-points, 6 steps): 18 s on 16 vCPUs (AMD EPYC).", "r²SCAN+rVV10 single point with band energies (14 atoms, 5×5×5 k-mesh, bands at 65 k-points): 22 s on 16 vCPUs (AMD EPYC).", "r²SCAN+rVV10 single point with density of states (14 atoms, 4×4×4 k-mesh, 8×8×8 k-mesh for the density of states): 19 s on 16 vCPUs (AMD EPYC).", "r²SCAN+rVV10+SOC single point with density of states (14 atoms, 4×4×4 k-mesh, 8×8×8 k-mesh for the density of states): 68 s on 16 vCPUs (AMD EPYC).", "Together these used 46 vCPU-minutes."]}}